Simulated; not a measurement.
{"formula": "CdTe", "space_group": "P6_3/m", "property": "band gap", "method": {"name": "HSE06, without phonons or spin–orbit coupling, but for the values that name the coupling", "program": "dft", "known_error": "In our tests on 150 semiconductors to which it gave 1 to 4 eV, HSE06 missed the measured gap by 0.3 eV on average, and was up to about 1 eV too narrow in ionic ones."}, "notes": ["The change that spin–orbit coupling makes to the gap is from HSE06 made self-consistent with it.", "In our tests on 16 gaps under 4 eV, HSE06 with the coupling was 0.2 eV narrower than measured on average, and it can be 1 eV narrower in an ionic crystal."], "structure": {"cell": {"a": 11.182, "c": 4.702}, "sites": [["Cd", "6h", 0.075, 0.4188, 0.25], ["Te", "6h", 0.0884, 0.6834, 0.25]], "relaxed_in": "r²SCAN+rVV10", "starting_structure": "a calculated one from the Alexandria database"}, "values": {"band_gap_eV": 1.72, "gap_type": "direct", "valence_top_at": "Γ", "conduction_bottom_at": "Γ", "least_direct_gap_eV": 1.72, "band_gap_with_spin_orbit_eV": 1.49, "least_direct_gap_with_spin_orbit_eV": 1.49}, "measured": ["Measured on CdTe (F-43m): band gap 1.5 eV (single crystal, 300 K, photoacoustic absorption edge).", "Measured on CdTe (β, F-43m): band gap 1.44 eV (300 K).", "Measured on CdTe (zincblende, F-43m): band gap 1.43 eV (298 K).", "Measured on CdTe (F-43m): band gap 1.5 eV (bulk).", "Measured on CdTe (cubic, F-43m): band gap 1.44 eV (direct)."], "ground_state": {"method": "r²SCAN+rVV10", "program": "dft", "energy_above_hull_meV_per_atom": 138, "band_gap_eV": 1.34, "band_gap_with_spin_orbit_eV": 1.15, "magnetic_order": "none"}, "notes_on_the_results": {"notes": ["The remaining notes are on the crystal's structure and ground state.", "The crystal lies 138 meV per atom above another structure of this formula, a measured one (COD 9008840) in space group F-43m."]}, "run_times": {"this_property": ["HSE06 single point with band energies (12 atoms, 54 k-points, bands at 1 k-point): 41 s on 32 vCPUs (Intel Xeon).", "HSE06 single point (12 atoms, 16 k-points): 24 s on 16 vCPUs (Intel Xeon).", "HSE06+SOC single point (12 atoms, 16 k-points): 1.7 min on 32 vCPUs (Intel Xeon).", "Together these used 83 vCPU-minutes."]}}